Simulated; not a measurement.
{"series": "A molecule breaks one of a surface atom's bonds (the etchant: HF; the proton's relay: iPrOH; the atom's end groups: F₃; the atom's bonds to the solid: 1; the earlier steps: 2 × HF; the kind of bond: one to the solid)", "what_changes": "the surface and its site", "about": "These values are gathered from the members' own records, and the series may have further members that aren't given here. A pair of members is compared in the methods that have both. The methods disagree on it if two put it in opposite orders, each by more than any stated margin, and it's otherwise too close to tell if one is within that margin. Signs are counted likewise. A percentage is null where the mean size is within the margin. Agreement between methods doesn't show that they're right.", "quantities": [{"quantity": "the largest rise on the whole way from the reactants to the products, any desorption included, in eV", "methods_and_checks": [{"for": ["amorphous SiO₂ with 4.1 OH per nm²; site 1; (*O)SiF₃; bond to *O (a back bond)"], "about": "Plane-wave PAW DFT on slabs in VASP 6.6.1, with no zero-point terms. A learned potential proposed the structures, r²SCAN+rVV10 converged them, and any other method is a single point on those. Where 17 saddles from the same search were set against experiments, mostly for small molecules on silicon and metals, r²SCAN+rVV10's energy from the gas was off by 0.38 eV on average (70% of their mean size), and too low in 16. Against seven measured activation energies of eliminations from silanes, halodisilanes and germanes in the gas, r²SCAN+rVV10 with zero-point terms was off by 0.18 eV on average (8%), and missed our mark on the changes between like reactions (0.28 eV off, or about 100% of their mean size). On those molecules ωB97M-V (7%) and CCSD(T) (5%) met our marks. The highest step of one atom's removal didn't predict the measured activation energies of eight whole etches of Si and SiO₂, and missed our mark. Three of those, all by halogens or their atoms, had a stage for which no path to a stable product was found, and the other five were off by 0.8 eV on average (about 80%). These checks, and any counts of repeated searches, are from calculations in our DFT code, another code. The quickest 26 of 28 steps that were searched afresh in both codes had the same sort of outcome, though in one a search found only a part of the path. Their r²SCAN+rVV10 barriers and other energies differed by a mean 0.018 eV (under 2%), and by at most 0.05 eV but for two reaction energies (0.13 and 0.28 eV), whose searches probably found different products. The other 2 weren't compared. RPBE has no dispersion term, so can put a state that dispersion binds, as it does a large adsorbed molecule, far too high. The methods' agreement is therefore also counted without it. A value “on a cluster” is a hybrid's on the slab, corrected to the named method on a cluster that is cut from it, and so isn't independent of that hybrid's."}, {"for": ["α-cristobalite SiO₂(101) with 4.9 single silanols per nm²; site 1; (*O)SiF₃; bond to *O (a back bond)"], "about": "Plane-wave PAW DFT on slabs in VASP 6.6.1, with no zero-point terms. A learned potential proposed the structures, r²SCAN+rVV10 converged them, and any other method is a single point on those. Where 17 saddles from the same search were set against experiments, mostly for small molecules on silicon and metals, r²SCAN+rVV10's energy from the gas was off by 0.38 eV on average (70% of their mean size), and too low in 16. Against seven measured activation energies of eliminations from silanes, halodisilanes and germanes in the gas, r²SCAN+rVV10 with zero-point terms was off by 0.18 eV on average (8%), and missed our mark on the changes between like reactions (0.28 eV off, or about 100% of their mean size). On those molecules ωB97M-V (7%) and CCSD(T) (5%) met our marks. The highest step of one atom's removal didn't predict the measured activation energies of eight whole etches of Si and SiO₂, and missed our mark. Three of those, all by halogens or their atoms, had a stage for which no path to a stable product was found, and the other five were off by 0.8 eV on average (about 80%). These checks, and any counts of repeated searches, are from calculations in our DFT code, another code. The quickest 26 of 28 steps that were searched afresh in both codes had the same sort of outcome, though in one a search found only a part of the path. Their r²SCAN+rVV10 barriers and other energies differed by a mean 0.018 eV (under 2%), and by at most 0.05 eV but for two reaction energies (0.13 and 0.28 eV), whose searches probably found different products. The other 2 weren't compared. RPBE has no dispersion term, so can put a state that dispersion binds, as it does a large adsorbed molecule, far too high. The methods' agreement is therefore also counted without it."}], "members": [{"member": "amorphous SiO₂ with 4.1 OH per nm²; site 1; (*O)SiF₃; bond to *O (a back bond)", "note": "Its own record lists a doubt. It includes the relay's own desorption.", "r²SCAN+rVV10": 1.23, "CCSD(T) on a cluster": 1.06, "HSE06-D3(BJ)": 1.15, "rev-vdW-DF2": 1.08, "RPBE": 0.55, "ωB97M-V on a cluster": 1.11}, {"member": "α-cristobalite SiO₂(101) with 4.9 single silanols per nm²; site 1; (*O)SiF₃; bond to *O (a back bond)", "note": "Its own record lists a doubt. It includes the relay's own desorption.", "r²SCAN+rVV10": 1.62, "HSE06-D3(BJ)": 1.57, "rev-vdW-DF2": 1.51, "RPBE": 1.56}], "agreement": {"margin": 0.03, "all methods but CCSD(T) on a cluster and RPBE and ωB97M-V on a cluster": {"on_each_member's_sign": {"agree": 2, "disagree": 0}, "on_each_pair's_order": {"agree": 1, "disagree": 0}}, "all methods": {"on_each_member's_sign": {"agree": 2, "disagree": 0}, "on_each_pair's_order": {"agree": 1, "disagree": 0}}, "HSE06-D3(BJ) against r²SCAN+rVV10": {"on_each_member's_sign": {"agree": 2, "disagree": 0}, "on_each_pair's_order": {"agree": 1, "disagree": 0}, "mean_difference": -0.065, "mean_absolute_difference_as_percent_of_the_mean_size": 4.6, "mean_absolute_difference_in_changes_between_members_as_percent_of_their_mean_size": 7.7}, "rev-vdW-DF2 against r²SCAN+rVV10": {"on_each_member's_sign": {"agree": 2, "disagree": 0}, "on_each_pair's_order": {"agree": 1, "disagree": 0}, "mean_difference": -0.13, "mean_absolute_difference_as_percent_of_the_mean_size": 9.1, "mean_absolute_difference_in_changes_between_members_as_percent_of_their_mean_size": 10.3}, "RPBE against r²SCAN+rVV10": {"on_each_member's_sign": {"agree": 2, "disagree": 0}, "on_each_pair's_order": {"agree": 1, "disagree": 0}, "mean_difference": -0.37, "mean_absolute_difference_as_percent_of_the_mean_size": 26.0, "mean_absolute_difference_in_changes_between_members_as_percent_of_their_mean_size": 159.0}}}, {"quantity": "the adsorption energy, in eV", "methods_and_checks": [{"for": ["amorphous SiO₂ with 4.1 OH per nm²; site 1; (*O)SiF₃; bond to *O (a back bond)"], "about": "Plane-wave PAW DFT on slabs in VASP 6.6.1, with no zero-point terms. A learned potential proposed the structures, r²SCAN+rVV10 converged them, and any other method is a single point on those. Where 17 saddles from the same search were set against experiments, mostly for small molecules on silicon and metals, r²SCAN+rVV10's energy from the gas was off by 0.38 eV on average (70% of their mean size), and too low in 16. Against seven measured activation energies of eliminations from silanes, halodisilanes and germanes in the gas, r²SCAN+rVV10 with zero-point terms was off by 0.18 eV on average (8%), and missed our mark on the changes between like reactions (0.28 eV off, or about 100% of their mean size). On those molecules ωB97M-V (7%) and CCSD(T) (5%) met our marks. The highest step of one atom's removal didn't predict the measured activation energies of eight whole etches of Si and SiO₂, and missed our mark. Three of those, all by halogens or their atoms, had a stage for which no path to a stable product was found, and the other five were off by 0.8 eV on average (about 80%). These checks, and any counts of repeated searches, are from calculations in our DFT code, another code. The quickest 26 of 28 steps that were searched afresh in both codes had the same sort of outcome, though in one a search found only a part of the path. Their r²SCAN+rVV10 barriers and other energies differed by a mean 0.018 eV (under 2%), and by at most 0.05 eV but for two reaction energies (0.13 and 0.28 eV), whose searches probably found different products. The other 2 weren't compared. RPBE has no dispersion term, so can put a state that dispersion binds, as it does a large adsorbed molecule, far too high. The methods' agreement is therefore also counted without it. A value “on a cluster” is a hybrid's on the slab, corrected to the named method on a cluster that is cut from it, and so isn't independent of that hybrid's."}, {"for": ["α-cristobalite SiO₂(101) with 4.9 single silanols per nm²; site 1; (*O)SiF₃; bond to *O (a back bond)"], "about": "Plane-wave PAW DFT on slabs in VASP 6.6.1, with no zero-point terms. A learned potential proposed the structures, r²SCAN+rVV10 converged them, and any other method is a single point on those. Where 17 saddles from the same search were set against experiments, mostly for small molecules on silicon and metals, r²SCAN+rVV10's energy from the gas was off by 0.38 eV on average (70% of their mean size), and too low in 16. Against seven measured activation energies of eliminations from silanes, halodisilanes and germanes in the gas, r²SCAN+rVV10 with zero-point terms was off by 0.18 eV on average (8%), and missed our mark on the changes between like reactions (0.28 eV off, or about 100% of their mean size). On those molecules ωB97M-V (7%) and CCSD(T) (5%) met our marks. The highest step of one atom's removal didn't predict the measured activation energies of eight whole etches of Si and SiO₂, and missed our mark. Three of those, all by halogens or their atoms, had a stage for which no path to a stable product was found, and the other five were off by 0.8 eV on average (about 80%). These checks, and any counts of repeated searches, are from calculations in our DFT code, another code. The quickest 26 of 28 steps that were searched afresh in both codes had the same sort of outcome, though in one a search found only a part of the path. Their r²SCAN+rVV10 barriers and other energies differed by a mean 0.018 eV (under 2%), and by at most 0.05 eV but for two reaction energies (0.13 and 0.28 eV), whose searches probably found different products. The other 2 weren't compared. RPBE has no dispersion term, so can put a state that dispersion binds, as it does a large adsorbed molecule, far too high. The methods' agreement is therefore also counted without it."}], "members": [{"member": "amorphous SiO₂ with 4.1 OH per nm²; site 1; (*O)SiF₃; bond to *O (a back bond)", "note": "Its own record lists a doubt.", "r²SCAN+rVV10": -1.43, "CCSD(T) on a cluster": -1.22, "HSE06-D3(BJ)": -1.29, "rev-vdW-DF2": -1.31, "RPBE": -0.4, "ωB97M-V on a cluster": -1.28}, {"member": "α-cristobalite SiO₂(101) with 4.9 single silanols per nm²; site 1; (*O)SiF₃; bond to *O (a back bond)", "note": "Its own record lists a doubt.", "r²SCAN+rVV10": -1.71, "HSE06-D3(BJ)": -1.59, "rev-vdW-DF2": -1.63, "RPBE": -0.63}], "agreement": {"margin": 0.03, "all methods but CCSD(T) on a cluster and RPBE and ωB97M-V on a cluster": {"on_each_member's_sign": {"agree": 2, "disagree": 0}, "on_each_pair's_order": {"agree": 1, "disagree": 0}}, "all methods": {"on_each_member's_sign": {"agree": 2, "disagree": 0}, "on_each_pair's_order": {"agree": 1, "disagree": 0}}, "HSE06-D3(BJ) against r²SCAN+rVV10": {"on_each_member's_sign": {"agree": 2, "disagree": 0}, "on_each_pair's_order": {"agree": 1, "disagree": 0}, "mean_difference": 0.13, "mean_absolute_difference_as_percent_of_the_mean_size": 8.3, "mean_absolute_difference_in_changes_between_members_as_percent_of_their_mean_size": 7.1}, "rev-vdW-DF2 against r²SCAN+rVV10": {"on_each_member's_sign": {"agree": 2, "disagree": 0}, "on_each_pair's_order": {"agree": 1, "disagree": 0}, "mean_difference": 0.1, "mean_absolute_difference_as_percent_of_the_mean_size": 6.4, "mean_absolute_difference_in_changes_between_members_as_percent_of_their_mean_size": 14.3}, "RPBE against r²SCAN+rVV10": {"on_each_member's_sign": {"agree": 2, "disagree": 0}, "on_each_pair's_order": {"agree": 1, "disagree": 0}, "mean_difference": 1.05, "mean_absolute_difference_as_percent_of_the_mean_size": 67.2, "mean_absolute_difference_in_changes_between_members_as_percent_of_their_mean_size": 17.9}}}, {"quantity": "the reaction energy, in eV", "methods_and_checks": [{"for": ["amorphous SiO₂ with 4.1 OH per nm²; site 1; (*O)SiF₃; bond to *O (a back bond)"], "about": "Plane-wave PAW DFT on slabs in VASP 6.6.1, with no zero-point terms. A learned potential proposed the structures, r²SCAN+rVV10 converged them, and any other method is a single point on those. Where 17 saddles from the same search were set against experiments, mostly for small molecules on silicon and metals, r²SCAN+rVV10's energy from the gas was off by 0.38 eV on average (70% of their mean size), and too low in 16. Against seven measured activation energies of eliminations from silanes, halodisilanes and germanes in the gas, r²SCAN+rVV10 with zero-point terms was off by 0.18 eV on average (8%), and missed our mark on the changes between like reactions (0.28 eV off, or about 100% of their mean size). On those molecules ωB97M-V (7%) and CCSD(T) (5%) met our marks. The highest step of one atom's removal didn't predict the measured activation energies of eight whole etches of Si and SiO₂, and missed our mark. Three of those, all by halogens or their atoms, had a stage for which no path to a stable product was found, and the other five were off by 0.8 eV on average (about 80%). These checks, and any counts of repeated searches, are from calculations in our DFT code, another code. The quickest 26 of 28 steps that were searched afresh in both codes had the same sort of outcome, though in one a search found only a part of the path. Their r²SCAN+rVV10 barriers and other energies differed by a mean 0.018 eV (under 2%), and by at most 0.05 eV but for two reaction energies (0.13 and 0.28 eV), whose searches probably found different products. The other 2 weren't compared. RPBE has no dispersion term, so can put a state that dispersion binds, as it does a large adsorbed molecule, far too high. The methods' agreement is therefore also counted without it. A value “on a cluster” is a hybrid's on the slab, corrected to the named method on a cluster that is cut from it, and so isn't independent of that hybrid's."}, {"for": ["α-cristobalite SiO₂(101) with 4.9 single silanols per nm²; site 1; (*O)SiF₃; bond to *O (a back bond)"], "about": "Plane-wave PAW DFT on slabs in VASP 6.6.1, with no zero-point terms. A learned potential proposed the structures, r²SCAN+rVV10 converged them, and any other method is a single point on those. Where 17 saddles from the same search were set against experiments, mostly for small molecules on silicon and metals, r²SCAN+rVV10's energy from the gas was off by 0.38 eV on average (70% of their mean size), and too low in 16. Against seven measured activation energies of eliminations from silanes, halodisilanes and germanes in the gas, r²SCAN+rVV10 with zero-point terms was off by 0.18 eV on average (8%), and missed our mark on the changes between like reactions (0.28 eV off, or about 100% of their mean size). On those molecules ωB97M-V (7%) and CCSD(T) (5%) met our marks. The highest step of one atom's removal didn't predict the measured activation energies of eight whole etches of Si and SiO₂, and missed our mark. Three of those, all by halogens or their atoms, had a stage for which no path to a stable product was found, and the other five were off by 0.8 eV on average (about 80%). These checks, and any counts of repeated searches, are from calculations in our DFT code, another code. The quickest 26 of 28 steps that were searched afresh in both codes had the same sort of outcome, though in one a search found only a part of the path. Their r²SCAN+rVV10 barriers and other energies differed by a mean 0.018 eV (under 2%), and by at most 0.05 eV but for two reaction energies (0.13 and 0.28 eV), whose searches probably found different products. The other 2 weren't compared. RPBE has no dispersion term, so can put a state that dispersion binds, as it does a large adsorbed molecule, far too high. The methods' agreement is therefore also counted without it."}], "members": [{"member": "amorphous SiO₂ with 4.1 OH per nm²; site 1; (*O)SiF₃; bond to *O (a back bond)", "note": "Its own record lists a doubt.", "r²SCAN+rVV10": -0.2, "CCSD(T) on a cluster": -0.16, "HSE06-D3(BJ)": -0.15, "rev-vdW-DF2": -0.24, "RPBE": -0.48, "ωB97M-V on a cluster": -0.16}, {"member": "α-cristobalite SiO₂(101) with 4.9 single silanols per nm²; site 1; (*O)SiF₃; bond to *O (a back bond)", "note": "Its own record lists a doubt. It's to the lowest product found. The path's own is -0.10 eV in r²SCAN+rVV10.", "r²SCAN+rVV10": -0.18, "HSE06-D3(BJ)": -0.1, "rev-vdW-DF2": -0.2, "RPBE": -0.53}], "agreement": {"margin": 0.03, "all methods but CCSD(T) on a cluster and RPBE and ωB97M-V on a cluster": {"on_each_member's_sign": {"agree": 2, "disagree": 0}, "on_each_pair's_order": {"agree": 0, "disagree": 0, "too_close_to_tell": 1}}, "all methods": {"on_each_member's_sign": {"agree": 2, "disagree": 0}, "on_each_pair's_order": {"agree": 0, "disagree": 1}}, "HSE06-D3(BJ) against r²SCAN+rVV10": {"on_each_member's_sign": {"agree": 2, "disagree": 0}, "on_each_pair's_order": {"agree": 0, "disagree": 0, "too_close_to_tell": 1}, "mean_difference": 0.065, "mean_absolute_difference_as_percent_of_the_mean_size": 34.2, "mean_absolute_difference_in_changes_between_members_as_percent_of_their_mean_size": null}, "rev-vdW-DF2 against r²SCAN+rVV10": {"on_each_member's_sign": {"agree": 2, "disagree": 0}, "on_each_pair's_order": {"agree": 0, "disagree": 0, "too_close_to_tell": 1}, "mean_difference": -0.03, "mean_absolute_difference_as_percent_of_the_mean_size": 15.8, "mean_absolute_difference_in_changes_between_members_as_percent_of_their_mean_size": null}, "RPBE against r²SCAN+rVV10": {"on_each_member's_sign": {"agree": 2, "disagree": 0}, "on_each_pair's_order": {"agree": 0, "disagree": 0, "too_close_to_tell": 1}, "mean_difference": -0.315, "mean_absolute_difference_as_percent_of_the_mean_size": 165.8, "mean_absolute_difference_in_changes_between_members_as_percent_of_their_mean_size": null}}}]}